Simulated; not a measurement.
{"formula": "MoPt3", "space_group": "Pmmn", "property": "orbital make-up of the electronic states", "method": {"name": "r²SCAN, with Löwdin's projections of the states", "program": "our DFT code", "known_error": "In our tests on 61 crystals, our DFT code and VASP agreed within 0.05 eV on a centre and 1 point on a share nine times in ten, but another choice of orbitals often changes a share by 10 to 60% of itself, and typically moves a centre by 0.1 eV, or by 0.3 for an early metal's d and 0.7 for a metal's p."}, "notes": ["Our DFT code projects the states on free atoms' orbitals, made orthogonal by Löwdin's method, and our own script averages over energy, so counts and shares are approximate.", "A shell's centre is the mean energy of the middle 80% of its filled states, over all its element's atoms, and its marks are the means around their 10% and 90% points. Its count includes its share of the bonds, so a formally empty shell has one too.", "Energies are from the Fermi level, and states are counted down to −12 eV, or −17 for Mo 4d. A shell may have gaps between its marks, so its centre is a mean and needn't be a level. Weight in a distant band can pull a mark far out, and the centre too.", "Densities of states are of both spins, and are converged to about 5%, except beside narrow peaks and in dips. Those at the Fermi level are averaged over about 0.1 eV, so beside a steep edge they take in its tail.", "The rest of the states lies in shells that aren't named, such as most elements' outer s, or in no orbital, as between the atoms. Most metals' empty p shells aren't projected on, so their neighbours' counts and shares take in part of that weight.", "These states are calculated without spin–orbit coupling, which would split Pt 5d."], "caution": "The crystal's structure or ground state is in some doubt; see the notes after the results.", "structure": {"origin_choice": 2, "cell": {"a": 4.566, "b": 5.484, "c": 4.854}, "sites": [["Mo", "2a", 0.25, 0.25, 0.1617], ["Pt", "2b", 0.25, 0.75, 0.1482], ["Pt", "4e", 0.25, 0.5006, 0.662]], "relaxed_in": "r²SCAN", "starting_structure": "a calculated one from the Alexandria database"}, "values": {"filled_shells": {"Mo 4d": {"electrons_per_atom": 5.1, "centre_eV": -3.4, "lower_mark_eV": -6.7, "upper_mark_eV": -0.6}, "Pt 5d": {"electrons_per_atom": 8.9, "centre_eV": -4.0, "lower_mark_eV": -6.5, "upper_mark_eV": -1.3}}, "states_at_the_fermi_level_per_eV_per_atom": 0.71, "mean_states_per_eV_per_atom_in_ranges_from_the_fermi_level": {"−1.5 to 0 eV": 0.8, "−0.3 to 0 eV": 0.63, "0 to 0.3 eV": 0.69, "0 to 1.5 eV": 1.02}, "shares_at_the_fermi_level_percent": {"Pt 5d": 49, "Mo 4d": 41, "the rest": 10}, "states_at_the_fermi_level_per_eV_per_atom_of_its_element": {"Mo 4d": 1.17, "Pt 5d": 0.46}}, "ground_state": {"method": "r²SCAN", "program": "our DFT code", "energy_above_hull_meV_per_atom": 18, "magnetic_order": "none"}, "notes_on_the_results": {"notes": ["Within 1.5 eV of the Fermi level the density of states, per eV and atom and averaged over about 0.1 eV, is highest (1.51) at +1.00 eV. Within 1.5 eV of the Fermi level it is lowest (0.59) at −0.25 eV.", "The remaining notes are on the crystal's structure and ground state.", "Learned potentials relaxed some other structures of this formula and put them higher, and DFT didn't calculate them, so one may still be lower."]}, "run_times": {"this_property": ["Our DFT code, r²SCAN single point with density of states (8 atoms, 448 k-points, 2,520-point k-mesh for the density of states): 19 s on 16 vCPUs (AMD EPYC)."]}}